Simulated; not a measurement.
{"fragment": "Al(hfac)Cl2", "formula": "AlC5HO2Cl2F6", "abbreviations": {"hfac": "hexafluoroacetylacetonate, C5HO2F6"}, "face": "θ-CuAl₂(001)", "about": "Part of a network of reactions for the thermal atomic layer deposition of CuAl2 on itself. The slab was cut from the crystal at rev-vdW-DF2's lattice (a = 6.044, c = 4.870 Å), and is 7.1 Å thick, with its lowest 55% of atoms held and Al outermost. In rev-vdW-DF2 it had the lowest surface energy of 29 endings of 9 low-index faces that aren't polar, each in its smallest cell, at chemical potentials midway between those of the film's equilibria with its two neighbouring solids. In rev-vdW-DF2's tests of this slab with Cl, CO and an adatom, a finer k-mesh than the energies' moved an energy of adsorption by up to 0.07 eV (5.8%), a wider cell (where the site was the same) by 0.02 eV (1.8%), and more held layers by 0.10 eV (8.0%), where the percentages are of those energies' mean size. The film is taken to be this form of the crystal, though it may grow in another, or be amorphous.", "method": "Plane-wave PAW DFT. rev-vdW-DF2 made the structures and vibrations, from starts that learned potentials proposed, and r²SCAN+rVV10, optB88-vdW and RPBE are single points on those structures. optB88-vdW is close kin to rev-vdW-DF2, so their agreement shows little, and RPBE has no dispersion, so it binds large fragments too weakly. A star marks what is adsorbed. Each fragment is alone in its cell on a clean face, where a film that grows is crowded and rough. Energies are electronic, with no zero-point energy unless they say so. The slab is Al80Cu30, with its lowest 60 atoms held, in a cell of 1.83 nm² by 25 Å, with a dipole correction. Its k-mesh is 2×2 shifted for structures and 3×3 for energies, which are extrapolated from a Gaussian smearing of 0.2 eV. Each energy had a search for lower electronic states. rev-vdW-DF2's also tested for a magnet, and the other methods have spin only where it found one. Free molecules and solids were relaxed in rev-vdW-DF2 too, in cells and meshes of their own, and each method has one cutoff for them and the slab. Atoms count as bonded within 1.22 times the sum of their covalent radii plus 0.1 Å, and hollows of different stacking aren't told apart. Wavenumbers are with the slab held still, so by the reduced mass the stretch of a bond to one of its atoms is too low, by up to about half where that atom is much the lighter.", "search": "The learned potential PET-MAD relaxed 112 starts, which were made by docking it at random sites. It then tried 96 changes to the lowest. Another learned potential relaxed 144 more starts. DFT relaxed 4 of the proposed structures.", "known_errors": ["Against 9 binding energies of H, O and small molecules on Ru, Rh and Ir, derived from measurements, the mean absolute error was 0.33 eV (29% of the mean size) in rev-vdW-DF2, 0.49 (43%) in r²SCAN+rVV10, 0.33 (29%) in optB88-vdW and 0.29 (25%) in RPBE. In rev-vdW-DF2, all of them were too strong. RPBE's error is mostly that of NH₃ and two alkanes, which it binds too weakly or not at all. In rev-vdW-DF2, 7 differences between them of over 0.2 eV (0.61 on average) were 25% off, and 100% had the right sign. So rev-vdW-DF2 missed our pass mark (0.2 eV and 25%, with differences under 50% off and 85% right in sign). Trends between faces are barely tested. No measured case had a halogen, a precursor or a large ligand, or was on Mo or a compound.", "In all 26 whole reactions that were checked against tabulated enthalpies (of metal halides, carbonyls and RuO₄), all four methods put the way from the gaseous precursor to the film too far uphill, by a mean 1.6 to 1.9 eV a molecule (47% to 57% of the mean size). Their spread doesn't show this error, and how it's shared among the steps is unknown.", "A random 75 early fragments were searched again, about three times as hard and from another seed. In rev-vdW-DF2 that found a state over 0.1 eV lower (3% of a mean formation energy) in 6 of them, by at most 0.8 eV. The larger ones among them had had about 50 to 65 starts on PET-MAD, where later ones have 112."], "first_starts_that_became_something_else_on_PET-MAD": {"Al(CF2C(O)CHC(CF3)O)Cl2* + F*": 18, "Al(hfac)Cl* + Cl*": 14, "Al(CF2C(O)CHC(CF3)O)Cl* + Cl* + F*": 10, "Al(CF3C(O)CHC(CF)O)Cl* + Cl* + 2 F*": 2, "others": 5}, "adsorption_energy_eV": {"reaction": "Al(hfac)Cl2(g) → Al(hfac)Cl2*", "rev-vdW-DF2": -2.61, "r²SCAN+rVV10": -2.72, "optB88-vdW": -2.87, "RPBE": -0.77, "range": "2.10 eV, 94% of their mean size (0.26 eV without RPBE)", "signs": "agree"}, "formation_energy_eV": {"reaction": "Al(solid) + 2 HCl(g) + 2 H2O(g) + 5 CH4(g) + 6 HF(g) → Al(hfac)Cl2* + 15.5 H2(g)", "rev-vdW-DF2": 3.18, "r²SCAN+rVV10": 3.65, "optB88-vdW": 2.37, "RPBE": 6.93, "range": "4.56 eV, 113% of their mean size (1.28 eV without RPBE)", "signs": "agree"}, "desorption": {"about": "Whole, by detailed balance with an ideal gas, assuming that every collision sticks with no barrier, on 15 sites a nm². It may react sooner. The adsorbate's atoms vibrate harmonically on a rigid slab, with imaginary modes and those under 50 cm⁻¹ raised to that, which understates the entropy of what is loosely bound.", "°C": [200, 300, 400], "rev-vdW-DF2_zero_point_change_on_adsorbing_eV": -0.05, "free_energy_of_adsorption_at_10_Pa_eV": {"rev-vdW-DF2": [-1.15, -0.84, -0.54], "r²SCAN+rVV10": [-1.25, -0.94, -0.64], "optB88-vdW": [-1.4, -1.09, -0.79], "RPBE": [0.69, 1.0, 1.3]}, "log10_rate_constant_per_s": {"rev-vdW-DF2": [-8.6, -3.8, -0.4], "r²SCAN+rVV10": [-9.6, -4.7, -1.2], "optB88-vdW": [-11.2, -6.0, -2.3], "RPBE": [11.0, 12.4, 13.3], "range": [22.2, 18.4, 15.6], "range_without_RPBE": [2.6, 2.2, 1.9]}}, "in_rev-vdW-DF2": {"bonded": "Cl to 1 Al; O to 1 Al (×2); C to 1 Al", "bonds_to_the_slab_Å": {"Cl2–Al(s)": [2.65], "O4–Al(s)": [2.03], "C8–Al(s)": [2.21], "O9–Al(s)": [1.96]}, "own_bonds_Å": {"Al1–Cl2": 2.17, "Al1–Cl3": 2.1, "Al1–O4": 1.85, "O4–C5": 1.4, "C5–C6": 1.36, "C6–C8": 1.47, "Al1–O9": 1.83, "C8–O9": 1.48, "C8–C10": 1.52, "C10–F11": 1.36, "C10–F12": 1.36, "C10–F13": 1.35, "C5–C14": 1.51, "C14–F15": 1.36, "C14–F16": 1.36, "C14–F17": 1.35}, "bader_charge_e": -1.9, "bader_charges_e": {"Al1": 2.45, "Cl2": -0.85, "Cl3": -0.78, "O4": -1.41, "C5": 0.4, "C6": -0.04, "C8": -0.01, "O9": -1.4, "C10": 1.71, "F11": -0.64, "F12": -0.65, "F13": -0.62, "C14": 1.74, "F15": -0.65, "F16": -0.64, "F17": -0.61}, "work_function_eV": {"clean": 4.06, "with_it": 4.61}, "largest_move_of_a_slab_atom_Å": 0.52, "wavenumbers_cm-1": "37 43 46 50 53 65 75 83 97 108 113 122 155 162 192 224 234 272 287 320 349 361 399 431 435 470 507 521 541 550 580 609 628 643 683 731 763 810 855 910 994 1058 1063 1073 1082 1123 1166 1243 1284 1570 3084", "poses_and_their_eV_above_it_on_the_structures_mesh": [["Cl to 1 Al; O to 1 Al (×2); C to 1 Al", 0.0], ["Al to 2 Al and 1 Cu; Cl to 1 Al; O to 1 Al (×2); C to 1 Al; F to 1 Al", 0.19], ["Cl to 1 Al; O to 1 Al (×2); C to 1 Al", 0.25]], "structure_Å": "Al1 0.00 0.00 3.04; Cl2 1.52 -1.49 2.60; Cl3 -0.17 0.11 5.12; O4 -1.64 -0.29 2.23; C5 -2.44 0.77 2.66; C6 -2.00 2.06 2.73; H7 -2.68 2.78 3.18; C8 -0.71 2.59 2.27; O9 0.31 1.54 2.10; C10 -0.17 3.65 3.22; F11 -1.04 4.69 3.29; F12 1.03 4.14 2.81; F13 0.02 3.21 4.49; C14 -3.71 0.35 3.38; F15 -4.20 -0.82 2.90; F16 -4.68 1.29 3.27; F17 -3.49 0.16 4.70; Al(s) 0.99 -1.59 0.00; Al(s) -1.54 -0.73 0.25; Al(s) -1.22 3.55 0.34; Al(s) 0.82 1.49 0.21"}, "run_times": ["a search for a fragment's poses with the learned potential PET-MAD (127 atoms): 1,731 s on 16 vCPUs (AMD EPYC).", "relaxations with a learned potential, and not DFT (127 atoms): 29 s on one shared H100.", "rev-vdW-DF2 relaxation of a slab, 5 runs (110 to 127 atoms): 31 to 276 s each on 16 vCPUs (AMD EPYC).", "rev-vdW-DF2 single point on a slab, with a search for lower electronic states, 3 runs (110 to 127 atoms): 31 to 375 s each on 16 vCPUs (AMD EPYC).", "r²SCAN+rVV10 single point on a slab, with a search for lower electronic states, 2 runs (110 to 127 atoms): 165 to 241 s each on 16 vCPUs (AMD EPYC).", "optB88-vdW single point on a slab, with a search for lower electronic states, 2 runs (110 to 127 atoms): 66 to 106 s each on 16 vCPUs (AMD EPYC).", "RPBE single point on a slab, with a search for lower electronic states, 2 runs (110 to 127 atoms): 41 to 120 s each on 16 vCPUs (AMD EPYC).", "rev-vdW-DF2 force constants of an adsorbate by finite differences in the DFT code, 3 runs (127 atoms): 1,065 to 1,337 s each on 16 vCPUs (AMD EPYC)."]}